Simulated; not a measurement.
{"formula": "NiFe2O4", "space_group": "Imma", "property": "the elastic constants, and the bulk, shear and Young's moduli, in a hybrid", "method": {"name": "small strains in a hybrid, starting from the crystal as relaxed in HSEsol", "program": "dft", "run_in": "HSEsol", "as_run": ["The DFT code strained the relaxed crystal in HSEsol. Its stresses aren't corrected for its coarse k-mesh, since r²SCAN may not hold this insulator's state."], "by_quantity": ["elastic constant C₁₁, elastic constant C₁₂, elastic constant C₁₃, elastic constant C₃₃, elastic constant C₄₄, elastic constant C₆₆: HSEsol; in the model cell's axes, which needn't be the real crystal's"], "in_general": "The crystal is strained slightly along each independent direction, in the hybrid that relaxed it and its own magnetic order. Each cell's atoms are relaxed on a coarse k-mesh, and r²SCAN's change of stress on a fine one corrects for that, except in a magnetic or correlated insulator, or where a strain nearly closes r²SCAN's gap. The moduli are Hill's means at 0 K. The DFT code relaxes the crystal and each strained cell's atoms, and gives the stresses. Our own scripts combine them and fit the constants.", "caveats": ["The real crystal is a cubic inverse spinel, with Ni and Fe mixed on the octahedral sites. This is an ordered model of it, in Imma, whose a and b axes lie at 45° to the cube's."]}, "caution": "Some of these results are doubtful; see the notes after them.", "structure": {"cell": {"a": 5.859, "b": 5.839, "c": 8.223}, "sites": [["Ni", "4a", 0, 0, 0], ["Fe", "4c", 0.25, 0.25, 0.25], ["Fe", "4e", 0, 0.25, 0.6213], ["O", "8h", 0, 0.0144, 0.2484], ["O", "8i", 0.241, 0.25, 0.0092]], "relaxed_in": "HSEsol", "starting_structure": "a calculated one from the Materials Project"}, "values": {"bulk_modulus_in_GPa": 214, "shear_modulus_in_GPa": 80, "Young's_modulus_in_GPa": 214}, "notes_on_the_results": {"notes": ["The DFT code strained the relaxed crystal in HSEsol. Its stresses aren't corrected for its coarse k-mesh, since r²SCAN may not hold this insulator's state.", "Elastic constants in GPa (atoms relaxed under strains of about 1%, x along a and y in the plane of a and b): C₁₁ = 342, C₁₂ = 142, C₁₃ = 163, C₂₂ = 326, C₂₃ = 178, C₃₃ = 293, C₄₄ = 88.8, C₅₅ = 93.5, C₆₆ = 65.6.", "A polycrystal, by Hill's mean: bulk modulus 214 GPa, shear modulus 80.1 GPa, Young's modulus 214 GPa, Poisson's ratio 0.33."]}, "run_times": {"this_calculation": ["HSEsol relaxation in a fixed cell for the elastic constants, 7 runs (14 atoms, 4×4×4 k-mesh, spin-polarised): from 3.0 min (3 steps) to 20 min (7 steps) on 16 vCPUs, summing to 70 min."]}}